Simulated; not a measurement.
{"formula": "SrGdCuSe3", "space_group": "Pnma", "property": "band gap and magnetic moments under pressure", "method": {"name": "r²SCAN+rVV10, from cells of slightly less and more volume with the shape and atoms relaxed, at 0 K", "program": "dft", "known_error": "In our tests of r²SCAN on nine mostly stiff crystals without moments, the gap's dE/d ln V was on average 1.0 eV from the measured one and its dE/dP 7 meV per GPa, though a soft crystal's error per GPa can be many times that, and those tests say nothing of a magnet's slopes."}, "notes": ["The remaining notes are on the crystal's structure and ground state.", "The gap in r²SCAN+rVV10 is typically 20 to 30% too narrow, by our tests.", "r²SCAN+rVV10 can choose the wrong magnetic order, or give one to a crystal that really has none."], "caution": "Some of these results are doubtful; see the notes after them.", "structure": {"cell": {"a": 10.679, "b": 4.086, "c": 13.452}, "sites": [["Sr", "4c", 0.2278, 0.25, 0.0001], ["Gd", "4c", 0.4848, 0.25, 0.2429], ["Cu", "4c", 0.2623, 0.25, 0.7217], ["Se", "4c", 0.0874, 0.25, 0.6054], ["Se", "4c", 0.2383, 0.25, 0.328], ["Se", "4c", 0.4474, 0.25, 0.6144]], "relaxed_in": "r²SCAN+rVV10", "starting_structure": "a calculated one from the Materials Project"}, "values": {"gap_slope_with_pressure_meV_per_GPa": -16.1, "gap_slope_with_log_volume_eV": 0.84, "least_direct_gap_slope_with_log_volume_eV": 0.84, "log_moment_slope_with_log_volume": 0.01, "hydrostatic_bulk_modulus_GPa": 52.2}, "ground_state": {"method": "r²SCAN+rVV10", "program": "dft", "energy_above_hull_meV_per_atom": 0, "band_gap_eV": 1.33, "magnetic_order": "antiferromagnetic", "kind_of_order_is_decided_in_this_method": false}, "notes_on_the_results": {"notes": ["With 2% less and more volume (steps of 0.02 in ln V), and the shape and atoms relaxed, in the same magnetic order, the pressure changes by +1.09 and −1.00 GPa, which is a bulk modulus of 52.2 GPa. Each 1% of volume changes a by 0.34%, b by 0.25% and c by 0.41%.", "The r²SCAN+rVV10 gap changes by −19 meV when squeezed and by +15 meV when stretched, so dE/d ln V is 0.84 eV and dE/dP is −16.1 meV per GPa.", "The gap stays direct, so the least direct gap has nearly the same slope.", "The integral of the spin density's size, which is 1.20 μB per atom, changes by −0.02% when squeezed and by +0.02% when stretched, so d ln m/d ln V is 0.01.", "A slope of under 1 eV in the volume is within the method's error, so even its sign is unsure.", "The remaining notes are on the crystal's structure and ground state.", "The magnetic order is undecided, since the lowest states are too close to rank with confidence.", "The gap depends on the order: in r²SCAN+rVV10 and on the same k-points, another state, with a net moment of 3.5 μB per formula unit, has a gap that is 0.12 eV narrower."]}, "run_times": {"this_property": ["r²SCAN+rVV10 relaxation in a fixed cell, 6 runs (24 atoms, 72 k-points, spin-polarised): from 79 s to 3.4 min (both of those: 3 steps) on 16 vCPUs, summing to 12 min.", "r²SCAN+rVV10 single point with band energies, 3 runs (24 atoms, 72 k-points, bands at 24 k-points, spin-polarised): 46 to 97 s each on 16 vCPUs, summing to 3.5 min.", "Together these used 4.2 vCPU-hours."]}}